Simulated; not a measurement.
{"formula": "Ba3MgRe2N6", "space_group": "P-3m1", "property": "electric field gradients and quadrupole couplings", "method": {"name": "r²SCAN", "program": "dft", "known_error": "In our tests on 74 crystals, 83 quadrupole couplings of various elements lay typically 10% from the measured ones, and within 25% four times in five, though small ones can be far off."}, "notes": ["The gradients are for atoms at rest. Vzz is the tensor's principal value of largest size. A coupling is the size of eQVzz/h, for the isotope's tabulated quadrupole moment Q (Stone, IAEA, INDC(NDS)-0833, 2021). A site's number counts its element's sites in the structure's order. The gradients are calculated with harder PAW data than usual, which can change the gradients at elements other than Re by about a tenth.", "Spin–orbit coupling is left out, which can move the gradients at and beside Re. In our tests it moved some heavy elements' by next to nothing, and Bi's in Bi₂Se₃ by over half.", "The remaining notes are on the crystal's structure and ground state.", "The gap in r²SCAN is typically 20 to 30% too narrow, by our tests."], "structure": {"cell": {"a": 6.12, "c": 7.121}, "sites": [["Ba", "1a", 0, 0, 0], ["Ba", "2d", "1/3", "2/3", 0.3014], ["Mg", "1b", 0, 0, 0.5], ["Re", "2d", "1/3", "2/3", 0.7527], ["N", "6i", 0.1694, 0.8306, 0.697]], "relaxed_in": "r²SCAN", "starting_structure": "a calculated one from the Alexandria database"}, "values": {"sites": {"Ba1": {"Vzz_1e21_V_per_m2": -15.1, "asymmetry": 0.0, "isotope": "137Ba", "quadrupole_coupling_size_MHz": 86.3, "highest_NQR_line_MHz": 43.2}, "Ba2": {"Vzz_1e21_V_per_m2": 6.76, "asymmetry": 0.0, "isotope": "137Ba", "quadrupole_coupling_size_MHz": 38.6, "highest_NQR_line_MHz": 19.3}, "Mg": {"Vzz_1e21_V_per_m2": -0.48, "asymmetry": 0.0, "isotope": "25Mg", "quadrupole_coupling_size_MHz": 2.31, "highest_NQR_line_MHz": 0.692}, "Re": {"Vzz_1e21_V_per_m2": 46.3, "asymmetry": 0.0, "Vzz_axis": "along c", "isotope": "187Re", "quadrupole_coupling_size_MHz": 2170, "highest_NQR_line_MHz": 651}, "N": {"Vzz_1e21_V_per_m2": 5.52, "asymmetry": 0.4, "isotope": "14N", "quadrupole_coupling_size_MHz": 2.73, "highest_NQR_line_MHz": 2.32}}}, "ground_state": {"method": "r²SCAN", "program": "dft", "energy_above_hull_meV_per_atom": 0, "magnetic_order": "none"}, "notes_on_the_results": {"notes": ["By Löwdin's projections, Re's d orbitals hold 5.24 electrons, and dxy + dx²−y² − (dxz + dyz)/2 − dz² is −0.39, with z along the axis of Vzz. These counts move charge from anions to cations, so they compare only between sites with like neighbours, and to about 0.03 electron. A positive imbalance makes Vzz more positive, but uneven p orbitals, which aren't counted, often outweigh it."]}, "run_times": {"this_property": ["r²SCAN single point with electric field gradients (12 atoms, 180 k-points, 800 eV cutoff): 36 s on 4 vCPUs (Intel Xeon).", "r²SCAN single point (12 atoms, 180 k-points): 13 s on 4 vCPUs (Intel Xeon).", "Together these used 3.3 vCPU-minutes."]}}